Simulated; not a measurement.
{"formula": "Ba2AgTaO6", "space_group": "Fm-3m", "property": "orbital make-up of the electronic states", "method": {"name": "r²SCAN, with Löwdin's projections of the states", "program": "our DFT code", "known_error": "In our tests on 61 crystals, our DFT code and VASP agreed within 0.05 eV on a centre and 1 point on a share nine times in ten, but another choice of orbitals often changes a share by 10 to 60% of itself, and typically moves a centre by 0.1 eV, or by 0.3 for an early metal's d and 0.7 for a metal's p."}, "notes": ["Our DFT code projects the states on free atoms' orbitals, made orthogonal by Löwdin's method, and our own script averages over energy, so counts and shares are approximate.", "A shell's centre is the mean energy of the middle 80% of its filled states, over all its element's atoms, and its marks are the means around their 10% and 90% points. Its count includes its share of the bonds, so a formally empty shell has one too.", "What a shell has below the lowest energy that is counted, as in the 2s bands of N, O and F, is left out, so its count can be short.", "Energies are from the valence-band top, and states are counted down to −12 eV, or −17 for Ba 5p. A shell may have gaps between its marks, so its centre is a mean and needn't be a level. Weight in a distant band can pull a mark far out, and the centre too.", "The shares of the highest filled and the lowest empty state are means over any states that are degenerate with them. Those within 0.3 eV can differ, since a flatter band nearby can outweigh that state.", "The rest of the states lies in shells that aren't named, such as most elements' outer s, or in no orbital, as between the atoms. Most metals' empty p shells aren't projected on, so their neighbours' counts and shares take in part of that weight.", "The empty d shell of Ba is projected on for the shares, and not for the counts.", "The d shell of Ba is wide enough to take in part of the neighbours' states, so its weight in the filled states can be too high.", "These states are calculated without spin–orbit coupling, which would split Ba 5p and Ta 5d.", "The remaining notes are on the crystal's structure and ground state.", "r²SCAN can choose the wrong magnetic order, or give one to a crystal that really has none."], "caution": "The crystal's structure or ground state is in some doubt; see the notes after the results.", "values": {"filled_shells": {"Ag 4d": {"electrons_per_atom": 9.1, "centre_eV": -4.05, "lower_mark_eV": -5.7, "upper_mark_eV": -1.0}, "Ba 5p": {"electrons_per_atom": 5.9, "centre_eV": -10.8, "lower_mark_eV": -11.1, "upper_mark_eV": -9.8}, "Ta 5d": {"electrons_per_atom": 2.5, "centre_eV": -3.73, "lower_mark_eV": -5.9, "upper_mark_eV": -2.4}, "O 2p": {"electrons_per_atom": 5.1, "centre_eV": -2.28, "lower_mark_eV": -4.9, "upper_mark_eV": -0.7}}, "shares_within_0.3_eV_of_the_valence_band_top_percent": {"O 2p": 64, "Ag 4d": 27, "Ta 5d": 2, "the rest": 6}, "shares_within_0.3_eV_of_the_conduction_band_bottom_percent": {"O 2p": 56, "Ag 4d": 36, "Ta 5d": 3, "the rest": 6}, "shares_of_the_highest_filled_state_percent": {"O 2p": 72, "Ag 4d": 22, "Ta 5d": 2, "the rest": 3}, "shares_of_the_lowest_empty_state_percent": {"O 2p": 49, "Ag 4d": 38, "Ta 5d": 5, "the rest": 8}}, "structure": {"cell": {"a": 8.287}, "sites": [["Ag", "4a", 0, 0, 0], ["Ba", "8c", 0.25, 0.25, 0.25], ["Ta", "4b", 0.5, 0.5, 0.5], ["O", "24e", 0.2615, 0, 0]], "relaxed_in": "r²SCAN", "starting_structure": "a calculated one from the Alexandria database"}, "ground_state": {"method": "r²SCAN", "program": "our DFT code", "energy_above_hull_meV_per_atom": 59, "magnetic_order": "antiferromagnetic"}, "notes_on_the_results": {"notes": ["The highest energy at which Ba 5p holds most of the states is −10.52 eV, and the next band begins 4.45 eV above that.", "The remaining notes are on the crystal's structure and ground state.", "Without a U, the gap in r²SCAN of a compound with moments on an open d shell can be several times too narrow."]}, "run_times": {"this_property": ["Our DFT code, r²SCAN single point with density of states, 2 runs (20 atoms, 6×6×6 k-mesh, 11×11×11 k-mesh for the density of states, spin-polarised): 82 s to 2.1 min each on 16 vCPUs (AMD EPYC).", "Of these, the runs added for the analysis of the shells (methods run: r²SCAN) used 34 vCPU-minutes.", "Of these, the runs added for the analysis of the band edges (methods run: r²SCAN) used 22 vCPU-minutes.", "A calculation may also rest on runs that weren't added for it."]}}